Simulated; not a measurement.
{"formula": "CoCr2SeS3", "space_group": "Imm2", "property": "lattice thermal conductivity", "of": {"temperature_K": 600}, "method": {"name": "the phonons' Boltzmann equation with three-phonon, four-phonon and isotope scattering but none by spins, and wave-like tunnelling between branches, on forces from r²SCAN", "program": "The DFT code, phono3py 4.13 and FourPhonon 1.3, with our own scripts for the force constants", "known_error": "In our test of r²SCAN near 300 K on 44 crystals that are bonded in three dimensions, it lay typically 13% above single crystals' measured values and 50% above polycrystals', and one in ten was off by a factor of 2. None of those was a metal or a magnet, or held hydrogen."}, "notes": ["Se and S are ordered here on sites with like surroundings, over which a real sample may mix them at random. The conductivity is the ordered model's. Scattering by disorder is left out, so the disordered alloy's may be several times lower, above all where it mixes unlike masses.", "The conductivity is a mean over directions, for the perfect lattice as it is at 0 K, whether or not that survives to this temperature.", "The force constants were fitted to the forces in 100 randomly displaced supercells, with Born charges found by perturbation theory with PBEsol+U, on the crystal as relaxed in that, with a U of 3.32 eV on Co and 2.8 eV on Cr.", "The forces are those of the ferrimagnetic state that was calculated, at 0 K. Heat that the spins carry is left out, and so is their scattering of phonons. That scattering would lower the lattice's part, above all where the spins are disordered. In our test at 300 K, MnF₂, MnO and MnTe, and NiO and Fe₂O₃ with a U, came out at 0.7 to 1.4 times their measured conductivities, but Cr₂O₃ at 3.4 times.", "The strongest bonds set the cubic forces' share, which says little of a loosely held atom.", "The carriers' medians are weighted by the heat that each mode carries, and that of the free path needn't be the product of the other two. These medians follow whichever modes still carry the heat, so more scattering can raise them.", "Branches are counted from the lowest at each wavevector.", "The phonons' mesh has 490 wavevectors, and a listed mode's share of the heat is that of all its equivalent wavevectors together. The modes nearest Γ also stand for the longer waves that the mesh misses, so their shares, and those of the lowest frequencies, depend on the mesh.", "Tunnelling between branches is in the conductivity, and is left out of the shares of the heat and of the medians.", "An element's sites are numbered in the order in which the structure lists them.", "The heat capacity and the diffusivity too are the vibrations' alone.", "Wavevectors q are in the reciprocal axes of the conventional cell.", "The remaining notes are on the crystal's structure and ground state.", "r²SCAN's large moments can open a gap in a chalcogenide or pnictide of Fe, Co or Ni that is really a metal, as FeSe is, though a real gap may also be over twice as wide.", "r²SCAN can choose the wrong magnetic order, or give one to a crystal that really has none."], "values": {"conductivity_W_per_m_K": 8.1, "conductivity_by_axis_W_per_m_K": {"a": 8.2, "b": 8.3, "c": 7.6}, "isotopically_pure_conductivity_W_per_m_K": 8.1, "conductivity_in_100_nm_grains_W_per_m_K": 4.3, "conductivity_by_axis_within_one_100_nm_grain_W_per_m_K": {"a": 4.5, "b": 4.5, "c": 4.0}, "frequency_below_which_heat_is_carried_in_100_nm_grains_cm-1": {"50%": 73, "90%": 148}, "percent_of_heat_by_the_lowest_three_branches_in_100_nm_grains": 80, "lattice_thermal_diffusivity_mm2_per_s": 3.6, "isochoric_heat_capacity_MJ_per_m3_K": 2.23, "heat_carriers": {"median_free_path_nm": 75, "median_speed_km_per_s": 3.1, "median_lifetime_ps": 20, "percent_of_heat_capacity_that_carries_half_the_heat": 0.63}, "frequency_below_which_heat_is_carried_cm-1": {"50%": 55, "90%": 108}, "percent_of_heat_by_frequency_cm-1": {"0 to 40": 34, "40 to 60": 22, "60 to 80": 18, "80 to 100": 13, "100 to 120": 5, "120 to 140": 2, "140 to 160": 2, "over 160": 4}, "percent_of_heat_by_branch": {"1": 25, "2": 38, "3": 26, "4": 2, "5": 1, "6": 1, "7 to 42": 7}, "modes_that_carry_the_most_heat": [{"branch": 2, "at": "q = (1/7, 1/7, 1/5)", "equivalent_wavevectors": 8, "frequency_cm-1": 39, "speed_km_per_s": 3.3, "lifetime_ps": 61, "percent_of_heat": 3.2}, {"branch": 2, "at": "q = (0, 0, 1/5)", "equivalent_wavevectors": 2, "frequency_cm-1": 22, "speed_km_per_s": 3.3, "lifetime_ps": 160, "percent_of_heat": 2.8}, {"branch": 2, "at": "q = (1/7, 0, 0)", "equivalent_wavevectors": 2, "frequency_cm-1": 23, "speed_km_per_s": 3.4, "lifetime_ps": 150, "percent_of_heat": 2.8}, {"branch": 3, "at": "q = (0, 1/7, 0)", "equivalent_wavevectors": 2, "frequency_cm-1": 39, "speed_km_per_s": 5.7, "lifetime_ps": 54, "percent_of_heat": 2.8}, {"branch": 3, "at": "q = (1/7, 0, 0)", "equivalent_wavevectors": 2, "frequency_cm-1": 38, "speed_km_per_s": 5.6, "lifetime_ps": 53, "percent_of_heat": 2.7}, {"branch": 2, "at": "q = (1/7, 1/7, 0)", "equivalent_wavevectors": 4, "frequency_cm-1": 32, "speed_km_per_s": 3.2, "lifetime_ps": 90, "percent_of_heat": 2.6}, {"branch": 1, "at": "q = (1/7, 1/7, 0)", "equivalent_wavevectors": 4, "frequency_cm-1": 31, "speed_km_per_s": 3.3, "lifetime_ps": 86, "percent_of_heat": 2.5}, {"branch": 3, "at": "q = (0, 1/7, 1/5)", "equivalent_wavevectors": 4, "frequency_cm-1": 55, "speed_km_per_s": 5.7, "lifetime_ps": 28, "percent_of_heat": 2.5}], "heat_capacity_weighted_anharmonic_linewidth_percent_of_frequency": 1.3, "cubic_forces_at_classical_thermal_displacements_percent_of_harmonic": 24, "four_phonon_percent_of_heat_carrying_phonons_scattering": 7, "tunnelling_percent_of_conductivity": 3}, "structure": {"cell": {"a": 7.107, "b": 7.095, "c": 10.038}, "sites": [["Co", "2a", 0, 0, 0], ["Co", "2b", 0, 0.5, 0.2715], ["Cr", "4c", 0.2491, 0, 0.3965], ["Cr", "4d", 0, 0.2427, 0.6426], ["Se", "4c", 0.2608, 0, 0.147], ["S", "4c", 0.2363, 0, 0.6369], ["S", "4d", 0, 0.2312, 0.4031], ["S", "4d", 0, 0.271, 0.8814]], "relaxed_in": "r²SCAN", "starting_structure": "a calculated one from the Alexandria database"}, "ground_state": {"method": "r²SCAN", "program": "dft", "energy_above_hull_meV_per_atom": 10, "magnetic_order": "ferrimagnetic"}, "notes_on_the_results": {"notes": ["The conductivity would be 7% higher without four-phonon scattering, and 1% lower in the relaxation-time approximation.", "Our own correction for the longest sound waves, which phono3py's mesh samples poorly, gives 16% of the conductivity.", "The grains' walls are taken to scatter every phonon. The conductivity in grains includes 0.23 W/(m K) of tunnelling, which was calculated again with the walls' scattering added to the modes' widths. The values by axis within one grain include tunnelling.", "By the fitted force constants, the lowest optical mode at Γ is 116 cm⁻¹, with 56% of its kinetic energy on Se and 27% on Cr (24% on Cr1); and the lowest mode of the waves that double the cell, at q = (1/2, 0, 1/2), is 68 cm⁻¹, moving the atoms mostly along b, with 38% of its kinetic energy on Se, 32% on Cr (24% on Cr2) and 22% on S (12% on S1). A mode can be low because its atoms are heavy, so these shares needn't show which atom is held most loosely.", "A separate calculation of its harmonic spectrum, by frozen waves, found no imaginary mode at its own wavevectors."]}, "run_times": {"this_property": ["Drawing of randomly displaced supercells: 3 s on 4 vCPUs (AMD EPYC).", "r²SCAN single point, 104 runs (spin-polarised): from 14 s (42 atoms, 9 k-points) to 3.2 min (56 atoms, 12 k-points) on 16 vCPUs, summing to 2.1 h.", "PBEsol+U single point, 14 runs (14 atoms, spin-polarised): from 12 s (3×3×3 k-mesh, light settings) to 1.7 min (48 k-points) on 4 vCPUs (Intel Xeon), summing to 12 min.", "PBEsol+U search for the lowest filling of the orbitals, 2 runs (14 atoms, 2×2×2 k-mesh, spin-polarised, light settings): 8 to 92 s each on 4 vCPUs (Intel Xeon).", "PBEsol+U relaxation (14 atoms, 72 k-points, spin-polarised, 5 steps): 13 s on 16 vCPUs (AMD EPYC).", "PBEsol+U single point with band energies, 2 runs (14 atoms, 144 k-points, spin-polarised): 21 s (bands at 26 k-points) and 53 s (bands at 99 k-points) on 16 vCPUs (Intel Xeon).", "PBEsol+U DFPT permittivity and Born charges with their ground state (14 atoms, 144 k-points, further k-points of its own for the field's response, spin-polarised): 8.3 min on 16 vCPUs (Intel Xeon).", "phono3py and FourPhonon, phonon Boltzmann transport with three-phonon scattering and randomly sampled four-phonon processes, after a fit of force constants to given forces (14 atoms, 490 three-phonon q-points): 4.5 min on 16 vCPUs (AMD EPYC).", "Together these used 38 vCPU-hours."]}}